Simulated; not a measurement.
{"formula": "InTiIrO6", "space_group": "P4_2nm", "property": "a calculation that gave no result", "of": {"calculation": "magnetocrystalline anisotropy", "settings": {"functional": "r2SCAN", "self-consistent": false}}, "method": {"name": "magnetocrystalline anisotropy, for the crystal as relaxed in r²SCAN", "program": "dft"}, "notes": ["The remaining notes are on the crystal's structure and ground state.", "The magnetic orders were compared without spin–orbit coupling, which is strong on Ir, and can change which is lowest.", "r²SCAN can choose the wrong magnetic order, or give one to a crystal that really has none."], "caution": "The crystal's structure or ground state is in some doubt; see the notes after the results.", "structure": {"cell": {"a": 4.655, "c": 9.427}, "sites": [["In", "2a", 0, 0, 0], ["Ti", "2a", 0, 0, 0.3341], ["Ir", "2a", 0, 0, 0.6665], ["O", "4c", 0.1803, 0.1803, 0.4983], ["O", "4c", 0.2032, 0.2032, 0.8211], ["O", "4c", 0.2091, 0.2091, 0.1783]], "relaxed_in": "r²SCAN", "starting_structure": "a calculated one from the Alexandria database"}, "ground_state": {"method": "r²SCAN", "program": "dft", "energy_above_hull_meV_per_atom": 58, "magnetic_order": "antiferromagnetic"}, "notes_on_the_results": {"notes": ["The anisotropy is not settled, since the spins' response to spin–orbit coupling could not be solved in second variation. Self-consistent runs, which don't need that response, weren't made.", "The remaining notes are on the crystal's structure and ground state.", "The ground state's band edges weren't searched for again with spin–orbit coupling, so its gap with that may be too wide.", "Without a U, the gap in r²SCAN of a compound with moments on an open d shell can be several times too narrow.", "By the formula's charges, its Ir has four 5d electrons, and in an octahedron spin–orbit coupling usually leaves such an ion with no moment (J = 0). So the real crystal may well have no moments on Ir, and no order of them. In our tests K₂OsBr₆ and Ba₂YIrO₆ kept their moments even with the coupling, though both are really non-magnetic (Warzanowski et al., doi:10.1103/PhysRevB.108.125120, 2023; and Hammerath et al., arXiv:1707.06027, 2017)."]}, "run_times": {"this_calculation": ["r²SCAN single point with force-theorem magnetic anisotropy, stopped by an error (36 atoms, 32 k-points, spin-polarised): 1.9 min on 16 vCPUs (AMD EPYC).", "r²SCAN single point (36 atoms, 32 k-points, spin-polarised): 18 s on 16 vCPUs (AMD EPYC).", "pymatgen, Ewald sums of magnetic dipoles: 2 s on 4 vCPUs (AMD EPYC).", "Together these used 35 vCPU-minutes."]}}